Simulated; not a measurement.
{"step": "SiCl* + H* → HCl* + Si*", "face": "Ru(0001)", "about": "Part of a network of reactions for the thermal atomic layer deposition of Ru on itself. The slab was cut from the crystal at rev-vdW-DF2's lattice (a = 2.711, c = 4.276 Å), and is 6.4 Å thick, with its lowest 50% of atoms held. In rev-vdW-DF2's tests of this slab with Cl, CO and an adatom, a finer k-mesh than the energies' moved an energy of adsorption by up to 0.01 eV (0.5%), a wider cell (where the site was the same) by 0.01 eV (0.6%), and more held layers by 0.07 eV (3.3%), where the percentages are of those energies' mean size.", "method": "Plane-wave PAW DFT in our DFT code. rev-vdW-DF2 made the structures and vibrations, from starts that learned potentials proposed, and r²SCAN+rVV10, optB88-vdW and RPBE are single points on those structures. optB88-vdW is close kin to rev-vdW-DF2, so their agreement shows little, and RPBE has no dispersion, so it binds large fragments too weakly. A star marks what is adsorbed. Each fragment is alone in its cell on a clean face, where a film that grows is crowded and rough. Energies are electronic, with no zero-point energy unless they say so. The slab is Ru64, with its lowest 32 atoms held, in a cell of 1.02 nm² by 22.5 Å, with a dipole correction. Its k-mesh is 2×2 shifted for structures and 3×3 shifted for energies, which are extrapolated from a Gaussian smearing of 0.2 eV. Each energy had a search for lower electronic states. rev-vdW-DF2's also tested for a magnet, and the other methods have spin only where it found one. Wavenumbers are with the slab held still, so by the reduced mass the stretch of a bond to one of its atoms is too low, by up to about half where that atom is much the lighter. Reactants and products are each at their lowest found, and apart, from runs that aren't among those timed here. Atoms count as bonded within 1.22 times the sum of their covalent radii plus 0.1 Å, and hollows of different stacking aren't told apart.", "search": "The learned potential PET-MAD began 36 scans and 80 guesses with the bonds half made, and refined the lowest. Another learned potential climbed from 32 copies of the lowest tops. DFT tried 2 of the lowest paths, and a lower one may exist. Moves between sites and conformers are taken to be faster than the step. One calculator jumped between all these structures, which is the likely cause of any warning on its trajectory's energy.", "known_errors": ["Against 15 barriers of small molecules on Ru, Rh, Ir and NiAl, derived from measurements (three are those of functionals that match molecular beams, one of them RPBE), the mean absolute error was 0.41 eV (46% of the mean size) in rev-vdW-DF2, 0.50 (55%) in r²SCAN+rVV10, 0.35 (39%) in optB88-vdW and 0.16 (18%) in RPBE. On average rev-vdW-DF2 put the 7 from the gas 0.56 eV (77%) too low, the 5 splittings on the surface 0.29 eV (31%) too low and the 3 recombinations 0.28 eV (22%) too high. In rev-vdW-DF2, 29 differences between them of over 0.2 eV (0.87 on average) were 58% off, and 86% had the right sign. So rev-vdW-DF2 missed our pass mark (0.2 eV and 25%, with differences under 50% off and 85% right in sign). RPBE met it. Trends between faces are barely tested. No measured case had a halogen, a precursor or a large ligand, or was on Mo or a silicide.", "A random 162 steps were searched again on PET-MAD alone, about three times as hard and from another seed. In rev-vdW-DF2 its top was over 0.1 eV lower (about 14% of a typical barrier) in 24, and that much higher in 11. Only 10 of the lower ones were converged saddles that lead to the products, and those were at most 0.5 eV lower.", "As a test of the program alone, VASP made r²SCAN+rVV10 single points on the same structures for 1099 steps of smaller fragments without spin. Its barriers differed from our DFT code's by a mean 0.004 eV (0.6% of their mean size), and by at most 0.03."], "outcome": "On the lowest proposed path DFT couldn't converge this step's saddle, so the barrier is only an estimate, which may be too high or too low. The top is no stationary point: DFT relaxed it with its reacting coordinates held where PET-MAD's path was highest, and with springs on any other bond within the adsorbate that was about to part. ", "reaction_energy_eV": {"rev-vdW-DF2": 1.64, "r²SCAN+rVV10": 1.76, "optB88-vdW": 1.61, "RPBE": 1.84, "range": "0.23 eV, 13% of their mean size (0.15 eV without RPBE)", "signs": "agree"}, "in_rev-vdW-DF2": {"apart": {"SiCl*": "Si to 3 Ru", "H*": "H to 3 Ru", "HCl*": "Cl to 1 Ru", "Si*": "Si to 3 Ru"}, "at_the_top": {"bonds_to_the_slab_Å": {"Si1–Ru(s)": [2.38, 2.38, 2.39]}, "own_bonds_Å": {"Cl2–H3": 1.31}, "bader_charge_e": 0.34, "bader_charges_e": {"Si1": 0.44, "Cl2": -0.33, "H3": 0.23}, "work_function_eV": {"clean": 5.3, "with_it": 5.5}, "d_band_centre_of_the_bonded_atoms_when_clean_eV": -1.46, "largest_move_of_a_slab_atom_Å": 0.07, "wavenumbers_cm-1": "222i 167i 27 46 57 157 159 318 2481", "structure_Å": "Si1 0.00 0.00 1.81; Cl2 -1.06 4.12 3.48; H3 -1.37 4.01 2.22; Ru(s) 0.00 -1.61 0.06; Ru(s) -1.40 0.81 0.05; Ru(s) 1.39 0.81 0.06"}}, "run_times": ["a search for a fragment's poses with the learned potential PET-MAD (66 atoms): 122 s on 16 vCPUs (Intel Xeon).", "a search for a step's saddles with the learned potential PET-MAD (67 atoms): 4,452 s on 16 vCPUs (Intel Xeon).", "rev-vdW-DF2 search for a saddle and its ends in our DFT code, with the learned potential PET-MAD choosing the steps, 2 runs (67 atoms): 924 to 4,675 s each on 16 vCPUs (Intel Xeon).", "rev-vdW-DF2 relaxation of a slab in our DFT code (64 atoms): 29 s on 16 vCPUs (AMD EPYC).", "rev-vdW-DF2 single point on a slab in our DFT code, with a search for lower electronic states, 3 runs (64 to 67 atoms): 16 to 310 s each on 16 vCPUs (AMD EPYC).", "r²SCAN+rVV10 single point on a slab in our DFT code, with a search for lower electronic states, 2 runs (64 to 67 atoms): 130 to 135 s each on 16 vCPUs (AMD EPYC).", "optB88-vdW single point on a slab in our DFT code, with a search for lower electronic states, 2 runs (64 to 67 atoms): 32 to 56 s each on 16 vCPUs (AMD EPYC).", "RPBE single point on a slab in our DFT code, with a search for lower electronic states, 2 runs (64 to 67 atoms): 24 to 28 s each on 16 vCPUs (AMD EPYC).", "searches for saddles and their ends with a learned potential, and not DFT (67 atoms): 27 s on one shared H100.", "rev-vdW-DF2 force constants of an adsorbate by finite differences in our DFT code (67 atoms): 704 s on 16 vCPUs (Intel Xeon)."]}